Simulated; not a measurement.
{"formula": "CdSnF6", "space_group": "R-3", "property": "Mössbauer parameters", "of": {"nucleus": "119Sn"}, "method": {"name": "r²SCAN", "program": "dft", "known_error": "In our tests its isomer shifts missed 27 measured ones by 0.12 mm/s on average, and its splittings were typically a quarter off, and too large for tin(II)."}, "notes": ["The parameters are for atoms at rest. Velocities are for the γ ray of 23.87 keV. The splitting has the sign of eQVzz, for the excited level's tabulated quadrupole moment Q of −132 mb (Stone, IAEA, INDC(NDS)-0833, 2021).", "The isomer shift is against CaSnO₃ or SnO₂, from the density at the nucleus by a straight line that is fitted to the measured shifts of 27 sites. How well it ranks similar crystals hasn't been tested.", "Spin–orbit coupling is left out, which can move the gradients at and beside Sn. In our tests it moved some heavy elements' by next to nothing, and Bi's in Bi₂Se₃ by over half.", "The remaining notes are on the crystal's structure and ground state.", "The gap of a halide in r²SCAN is typically 25 to 35% too narrow, by our tests."], "structure": {"cell": {"a": 5.287, "c": 14.849}, "sites": [["Cd", "3a", 0, 0, 0], ["Sn", "3b", 0, 0, 0.5], ["F", "18f", 0.0158, 0.3109, 0.5775]], "relaxed_in": "r²SCAN", "starting_structure": "a calculated one from the Materials Project"}, "values": {"sites": {"Sn": {"isomer_shift_mm_per_s": -0.32, "quadrupole_splitting_mm_per_s": 0.11, "Vzz_1e21_V_per_m2": -1.27, "asymmetry": 0, "Vzz_axis": "along c"}}}, "ground_state": {"method": "r²SCAN", "program": "dft", "energy_above_hull_meV_per_atom": 0, "magnetic_order": "none"}, "notes_on_the_results": {"notes": ["By Löwdin's projections, Sn's valence shell holds 0.70 s and 1.19 p electrons, of which the p orbital along the axis of Vzz holds 0.40 electrons, and the two across it 0.39 each on average. These counts move charge from anions to cations, so they compare only between sites with like neighbours, and to about 0.03 electron. In our tests an imbalance of under 0.2 electron followed the gradient poorly. In a few test crystals an s electron was worth about +3.6 mm/s of shift, and a p electron −0.4."]}, "run_times": {"this_property": ["r²SCAN single point with electric field gradients (8 atoms, 7×7×7 k-mesh): 7 s on 4 vCPUs (AMD EPYC).", "r²SCAN single point (8 atoms, 7×7×7 k-mesh): 8 s on 4 vCPUs (AMD EPYC).", "Together these used 60 vCPU-seconds."]}}